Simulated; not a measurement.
{"formula": "EuTl2Sn", "space_group": "Cmcm", "property": "band gap", "method": {"name": "HSE06, without phonons or spin–orbit coupling", "program": "dft", "known_error": "In our tests HSE06 closed several narrow gaps, of up to 0.3 eV, and an optical one of 0.75 eV. A zero can also be false where the real crystal has a lower symmetry."}, "notes": ["The remaining notes are on the crystal's structure and ground state.", "r²SCAN puts Eu's filled 4f levels too high, which narrows the gap of a compound of divalent Eu or closes it, and its volume can be 5% too small.", "r²SCAN can choose the wrong magnetic order in a metal."], "caution": "The crystal's structure or ground state is in some doubt; see the notes after the results.", "structure": {"cell": {"a": 7.055, "b": 12.265, "c": 5.26}, "sites": [["Eu", "4c", 0, 0.1693, 0.25], ["Tl", "8g", 0.2409, 0.4187, 0.25], ["Sn", "4c", 0, 0.6532, 0.25]], "relaxed_in": "r²SCAN", "starting_structure": "a calculated one from the Open Quantum Materials Database"}, "values": {"band_gap_eV": 0.0}, "ground_state": {"method": "r²SCAN", "program": "dft", "energy_above_hull_meV_per_atom": 16, "band_gap_eV": 0.0, "band_gap_with_spin_orbit_eV": 0.0, "magnetic_order": "antiferromagnetic"}, "notes_on_the_results": {"notes": ["The remaining notes are on the crystal's structure and ground state.", "Spin–orbit coupling takes the ground state's density of states at the Fermi level from 0.39 to 0.56 per eV per atom. So large a change may come from a sharp peak, and is then unreliable."]}, "run_times": {"this_property": ["HSE06 single point with band energies, 2 runs (16 atoms, 36 k-points, bands at 11 k-points, spin-polarised): 75 s to 1.9 min each on 32 vCPUs (Intel Xeon).", "PBEsol+U single point, 2 runs (16 atoms, 6 k-points, spin-polarised): 10 to 12 s each on 4 vCPUs (Intel Xeon).", "PBEsol+U search for the lowest filling of the orbitals (16 atoms, 6 k-points, spin-polarised, light settings): 60 s on 4 vCPUs (Intel Xeon).", "Together these used 1.7 vCPU-hours."]}}